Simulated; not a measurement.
{"title": "A matched pair for the selective deposition of HfO₂: Hf(MeCp)₂Me₂, with SiMe₂(NMe₂)₂ as the inhibitor, on W(110) and on SiO₂", "precursor": "Hf(MeCp)₂Me₂ [dimethylbis(methylcyclopentadienyl)hafnium]", "inhibitor": "SiMe₂(NMe₂)₂ [bis(dimethylamino)dimethylsilane]", "co-reactant": "H₂O [water]", "series": ["Selective deposition: each precursor, after SiMe₂(NMe₂)₂ [bis(dimethylamino)dimethylsilane], on two surfaces. The first is bare W(110), and the second is amorphous SiO₂ with 4.1 OH per nm²", "Selective deposition: Hf(MeCp)₂Me₂ [dimethylbis(methylcyclopentadienyl)hafnium], after each inhibitor, on two surfaces. The first is bare W(110), and the second is amorphous SiO₂ with 4.1 OH per nm²"], "method": "Plane-wave PAW DFT, on periodic slabs. Learned potentials quenched any glass and proposed the poses and paths, and r²SCAN+rVV10 refined the lowest, so it gives the structures, bond lengths and charges. The other functionals' energies are single points on those structures, with hybrids only where the slab has a gap. A lower pose or path may exist, and only a few sorts of first reaction were searched. On a layer those were up to three sorts at what is left of the surface, and one attack on the inhibitor.", "known_errors": "Such calculations failed our test of whether they predict a measured selectivity. A kinetic rule, which we fixed beforehand, turned their energies into a call of growth on one surface, on the other, or with no selectivity. It was right for 22 of 50 published cases (44%), where always saying “no selectivity” is right for 25. Of the 25 selective cases it got 6 and had 3 backwards, and it called 9 of the other 25 selective. Where all the functionals agreed it was right for 19 of 38. On 24 further cases it got 11, as does that same guess. This tests the slabs, the energies and that rule together, and says nothing of any one energy's accuracy. The simpler comparisons of rates that are given here weren't tested themselves, and neither they nor the methods' agreement should be read as a forecast of whether or where a film grows. Each surface is one small, ideal patch, which is taken to stay as it is. A rate is that of the most reactive site that was found, however scarce, so a face with few such sites can seem as reactive as one with many. Steps, grain boundaries, dirt, later reactions, the precursor's decomposition in the gas and the growth of nuclei are left out, so a ratio of first steps' rates isn't a film's selectivity. This method's transition states missed our check against measurements: r²SCAN+rVV10 put 18 of 19, mostly of small molecules on silicon and metals, lower against the gas than experiments do, and was off by 0.38 eV on average (76% of their mean size, or 3.7 decades in a rate at 250 °C), and rev-vdW-DF2 by 0.30 eV (59%). A second check judged r²SCAN+rVV10's mean errors by pass marks that we fixed beforehand. Its measurements are mostly of small molecules, and its desorptions mostly of weakly bound ones, near 200 K. The 55 free-energy barriers to desorption from metals were 22% off, mostly too high, which passes, but is no better than guessing one value for all (rev-vdW-DF2 was 30% off, mostly too low, and misses). Without Au and Ag r²SCAN+rVV10's error is 32%, which would miss. The 31 on bare oxides and graphite were 18% off, which passes (rev-vdW-DF2 was 29% off, and misses). The 20 prefactors of desorption were 1.5 decades off, mostly too high, which only just passes, but is no better than guessing one value for all. The 16 free-energy barriers to a first reaction on metals were 26% off, mostly too low, which misses (rev-vdW-DF2 was 26% off, mostly too low, and misses). The 14 free-energy barriers to a layer's decomposition on metals were 51% off, mostly too high, which misses, and is no better than guessing one value for all (rev-vdW-DF2 was 50% off, and misses). The worst was four times too high, in a perfect layer that left its fragments no free site, and 3 more layers gave no value. The 10 chances that a precursor reacts at a collision were 4.2 decades off, too high in 8, which misses, and is no better than guessing one value for all (rev-vdW-DF2 was 4.0 decades off, too high in 8, and misses). About half of those references are our estimates from the dose that saturates a face, whereas the calculation is for its best site. The 12 chances that H₂ or CH₄ reacts at a collision with a metal were 1.6 decades off, too high in 12, which passes (rev-vdW-DF2 was 1.0 decades off, too high in 10, and passes). The 43 full layers' densities were 27% off, which misses. On metals the outcome was right for 42 of 43 molecules that react on heating, and 18 of 27 that leave whole, which misses. Another 5 of its slowest cases hadn't ended. No rate was checked for a precursor of Mo, Ru or Hf, on a native oxide, or for any precursor on a layer. The SiO₂ slab isn't in its lowest form. The values here count from the slab as it was prepared, unless they say otherwise.", "definitions": "Energies are electronic ones, in eV, with no zero-point term. A binding energy, a top and a reaction energy count from the surface and the molecule apart, and are negative where they lie lower. A reaction's top is its highest saddle, or what stands in for one, and its products may lie higher still. Its barrier is that top above the whole molecule's bound state, as it's given. No barrier was searched between that state and the gas or a path's start, so the desorption barrier is taken as the binding's size. A reaction's values are those of the site where its path was followed, and its product may lie lower at another. A table of the fastest reaction's rates takes each method's own fastest at each temperature. But on a layer each reaction's way in from the gas was followed too, and gives the top where it's the harder step. A layer's loss counts from the intact layer, with any co-reactant apart. It's that of one of the better-held molecules, so a weaker one may go sooner, and the last ones later. A method that has no value for it is given r²SCAN+rVV10's in the fates. Those and the uptakes are a freshly dosed layer's, before any co-reactant. A star marks what is bound to the surface, and ·H a molecule or ligand that has taken up a hydrogen.", "rates": {"about": "Rates are by transition-state theory, from each named method's energies on r²SCAN+rVV10's structures, with a value for each temperature. The spread is the range of the methods' logarithms. rev-vdW-DF2 and optB88-vdW are close kin, so their agreement shows little. Gases are ideal, with their translation, rigid rotation, symmetry number and spin. Calculated vibrations are r²SCAN+rVV10's harmonic ones, of the whole molecule and of the surface's light atoms that it engages. A small imaginary one counts as real, and any under 50 cm⁻¹ is raised to that. Estimated vibrations come from a rule of ours, which turns a gas's rigid motions into soft vibrations and is fitted to calculated ones, so their prefactors are only typical ones. On 919 calculated states, most of them outside that fit, it misses the free energy's thermal part by 12% on average (about 13-fold in a rate at 280 °C), and by far more with bulky ligands, so it's shifted to match a like calculated state where there is one. For a bulky precursor that is bonded or reacting on an insulator's layer, that shift instead comes from fits of ours to how tightly its structure is held, made on about 4,000 calculated states. With each face left out in turn, they miss those states' thermal part by 5% on average (about threefold in a rate at 250 °C). They're less sure in the most crowded states, and at a top that is no saddle. On a conductor's layer the same fits are used, and are less sure, since they were made on insulators. They're corrected there by half of their mean miss on the clean face, for that precursor or else for others. Every site is taken to cover 0.2 nm², to match the calculated one, to ignore its neighbours and to trap each molecule that strikes it while it's empty. Desorption follows from that by detailed balance. “At once” marks a constant over kT/h, about 10¹³ s⁻¹, where this theory fails and no spread is given. A reaction's rate is how fast an unreacted site is converted for good, if that were its only reaction. A product can fall back until its by-product leaves, or until a further step uses it up, which is assumed to take a second. Only the time that a site spends unreacted is counted, so a rate can exceed that step's. A layer's group that leaves as a molecule counts as lost only once it's in the gas. An H atom that splits off an arriving molecule on a metal is assumed not to return. The rate includes the wait for a molecule, so it can't exceed the collisions, and methods that all reach that limit may still differ on the barrier. Tunnelling, other conformers and a weakly bound molecule's free gliding are left out, so the spread isn't the whole error. These are single steps on an ideal face, and not rates of growth.", "celsius": [150, 250, 350], "pressures_Pa": {"precursor": 10, "inhibitor": 100, "co-reactant": 100}}, "surfaces": {"W(110)": {"is": "bare W(110)", "work_function_eV": {"r²SCAN+rVV10": 4.99}}, "SiO₂": {"is": "amorphous SiO₂ with 4.1 OH per nm²", "note": "This is one patch of 1.5 nm² of one glass, whose sites differ from each other and from other patches'. It has strained small rings, and hollows about 5 Å deep.", "slab's_band_edges_from_the_vacuum_eV": {"r²SCAN+rVV10": {"highest_filled": -8.15, "lowest_empty": -1.93}, "HSE06-D3(BJ)": {"highest_filled": -9.09, "lowest_empty": -1.75}}}}, "inhibitor_on_the_clean_surfaces": {"W(110)": {"cell": "1.13 nm², 64 atoms before the gas, 3×3 k-points and 510 eV", "whole_molecule": {"shortest_distances_Å": {"its N to the face's W": 2.38}, "its_most_stretched_bond": "Si–N, by 5%", "bader_charge_of_the_bound_molecule_e": -0.11, "binding_energy_eV": {"r²SCAN+rVV10": -1.95, "rev-vdW-DF2": -1.6, "optB88-vdW": -1.61, "spread": "0.35 eV (18%)"}, "vibrations": "calculated", "desorption": {"log10_prefactor_per_second_at_250_C": 20.9, "log10_rate_constant_per_second": {"r²SCAN+rVV10": [-1.4, 2.9, 5.7], "rev-vdW-DF2": [2.7, 6.2, 8.5], "optB88-vdW": [2.5, 6.1, 8.4], "spread": [4.1, 3.3, 2.8]}}}, "fastest_reaction_by_r²SCAN+rVV10_at_250_C": {"equation": "SiMe₂(NMe₂)₂ → C₆H₁₇N₂Si* + H*, by C–H scission", "sort": "scission of one of its C–H bonds", "lengths_at_its_top_Å": {"C–H, parting": 1.41}, "bader_charge_of_the_gas's_atoms_at_its_end_e": -0.96, "barrier_eV": {"r²SCAN+rVV10": 0.21, "rev-vdW-DF2": 0.23, "optB88-vdW": 0.34, "spread": "0.13 eV (62%)"}, "top_eV": {"r²SCAN+rVV10": -1.74, "rev-vdW-DF2": -1.37, "optB88-vdW": -1.27, "spread": "0.47 eV (27%)"}, "vibrations": "calculated and estimated", "log10_prefactor_per_second_at_250_C": 12.4}, "log10_rate_of_the_fastest_reaction_per_site_per_second": {"r²SCAN+rVV10": [5.3, 5.3, 5.2], "rev-vdW-DF2": [5.3, 5.3, 5.2], "optB88-vdW": [5.3, 5.3, 5.2], "spread": [0.0, 0.0, 0.0]}, "other_reactions": [{"equation": "SiMe₂(NMe₂)₂ → SiMe₂(NMe₂)* + NMe₂*", "doubts": ["Some of these results are doubtful; see the notes after them."], "notes_on_the_results": {"doubts": ["On its path the molecule comes near its periodic image, so the values include that contact.", "Its reaction energy is that of a lower form of the product, to which no way was calculated."]}}]}, "SiO₂": {"cell": "1.45 nm², 101 atoms before the gas, 1×1 k-points and 540 eV", "whole_molecule": {"shortest_distances_Å": {"its N to the face's H": 1.6}, "bader_charge_of_the_bound_molecule_e": 0.17, "binding_energy_eV": {"r²SCAN+rVV10": -1.3, "rev-vdW-DF2": -1.23, "optB88-vdW": -1.45, "HSE06-D3(BJ)": -1.28, "ωB97M-V": -1.21, "spread": "0.24 eV (18%)"}, "vibrations": "calculated", "desorption": {"log10_prefactor_per_second_at_250_C": 20.2, "log10_rate_constant_per_second": {"r²SCAN+rVV10": [5.7, 8.5, 10.3], "rev-vdW-DF2": [6.5, 9.1, 10.9], "optB88-vdW": [3.9, 7.0, 9.1], "HSE06-D3(BJ)": [5.9, 8.6, 10.4], "ωB97M-V": [6.7, 9.3, 11.0], "spread": [2.8, 2.3, 1.9]}}}, "fastest_reaction_by_r²SCAN+rVV10_at_250_C": {"equation": "O–H* + SiMe₂(NMe₂)₂ → O–SiMe₂(NMe₂)* + HNMe₂", "sort": "exchange of its NMe₂ with the face's O–H", "lengths_at_its_top_Å": {"O–H, parting": 1.95, "H–N, forming": 1.02, "Si–O, forming": 2.2}, "barrier_eV": {"r²SCAN+rVV10": 0.5, "rev-vdW-DF2": 0.55, "optB88-vdW": 0.45, "HSE06-D3(BJ)": 0.6, "ωB97M-V": 0.35, "spread": "0.25 eV (50%)"}, "top_eV": {"r²SCAN+rVV10": -0.8, "rev-vdW-DF2": -0.68, "optB88-vdW": -0.99, "HSE06-D3(BJ)": -0.69, "ωB97M-V": -0.86, "spread": "0.31 eV (39%)"}, "desorption_barrier_of_the_by_product_eV": {"r²SCAN+rVV10": 0.41, "rev-vdW-DF2": 0.37, "optB88-vdW": 0.54, "HSE06-D3(BJ)": 0.41, "ωB97M-V": 0.45, "spread": "0.17 eV (41%)"}, "vibrations": "calculated", "log10_prefactor_per_second_at_250_C": 11.3}, "log10_rate_of_the_fastest_reaction_per_site_per_second": {"r²SCAN+rVV10": [3.6, 2.3, 1.4], "rev-vdW-DF2": [2.3, 1.2, 0.4], "optB88-vdW": [4.6, 4.1, 2.9], "HSE06-D3(BJ)": [2.3, 1.2, 0.4], "ωB97M-V": [4.4, 2.9, 1.8], "spread": [2.3, 2.9, 2.5]}}}, "inhibitor_layers": {"W(110)": {"form": "a layer of SiC₄H₁₂N and C₂H₆N from SiMe₂(NMe₂)₂, held by Si–W and N–W bonds (SiMe₂(NMe₂)₂ → SiC₄H₁₂N* + C₂H₆N*)", "molecules_in_the_cell": 2, "molecules_per_nm2": 1.3, "height_Å": 4.6, "bonds_to_the_face_of_its_largest_fragment": {"Si–W": {"for_each_molecule": 2.0, "mean_Å": 2.73}, "N–W": {"for_each_molecule": 1.0, "mean_Å": 2.28}}, "share_of_the_face_hidden_from_above": 0.83, "widest_opening_from_above_Å": 2.0, "widest_opening_with_one_missing_Å": 6.2, "energy_of_adding_the_first_eV": {"r²SCAN+rVV10": -3.34, "rev-vdW-DF2": -3.0, "optB88-vdW": -2.93, "spread": "0.41 eV (12%)"}, "loss_by_heat": {"equation": "C₄H₁₂NSi* → CH₃* + C₃H₉NSi*", "doubts": ["Only the scission of one of each molecule's Si–C bonds was searched. Its other bonds may part far sooner.", "Some of these results are doubtful; see the notes after them."], "top_eV": {"r²SCAN+rVV10": 0.74, "rev-vdW-DF2": 0.73, "optB88-vdW": 0.76, "spread": "0.03 eV (4%)"}, "reaction_energy_eV": {"r²SCAN+rVV10": 0.48, "rev-vdW-DF2": 0.46, "optB88-vdW": 0.49, "spread": "0.03 eV (6%)"}, "vibrations": "calculated and estimated", "log10_rate_of_crossing_its_top_per_molecule_per_second": {"r²SCAN+rVV10": [4.2, 5.9, 7.0], "rev-vdW-DF2": [4.4, 6.0, 7.1], "optB88-vdW": [4.0, 5.7, 6.9], "spread": [0.4, 0.3, 0.2]}, "notes_on_the_results": {"doubts": ["By r²SCAN+rVV10 at 250 °C its product mostly falls back, so its rate of crossing is an upper limit on its decomposing by this path.", "In C₄H₁₂NSi* → CH₃* + C₃H₉NSi* nothing was followed to the gas. Its products lie where the path ended, which may be far above their lowest places. So the molecule may decompose nearly as fast as it crosses that top."]}}, "loss_by_H₂O": {"equation": "C₄H₁₂NSi* + H₂O → C₄H₁₃NOSi + H*", "doubts": ["Some of these results are doubtful; see the notes after them."], "top_eV": {"r²SCAN+rVV10": -0.08, "rev-vdW-DF2": 0.04, "optB88-vdW": 0.07, "spread": "0.15 eV"}, "reaction_energy_with_the_by_product_in_the_gas_eV": {"r²SCAN+rVV10": 0.48, "rev-vdW-DF2": 0.45, "optB88-vdW": 0.45, "spread": "0.03 eV (6%)"}, "vibrations": "calculated", "log10_rate_per_molecule_per_second": {"r²SCAN+rVV10": [-5.7, -0.9, 2.3], "rev-vdW-DF2": [-2.1, 1.9, 2.4], "optB88-vdW": [-2.4, 1.7, 2.1], "spread": [3.6, 2.8, 0.3]}, "notes_on_the_results": {"doubts": ["Its path passes through a minimum at -1.71 eV in r²SCAN+rVV10, and its rate includes the wait there, with another state's vibrations standing in for that minimum's.", "The layer is crowded, in that its weakest molecule gains 0.4 eV less than a lone one in r²SCAN+rVV10. Any one molecule's loss can relieve that, so a fast loss may only thin the layer."]}}}, "SiO₂": {"form": "a layer of SiC₄H₁₂N from SiMe₂(NMe₂)₂, held by Si–O bonds, in place of some of the face's H (SiMe₂(NMe₂)₂ + H* → SiC₄H₁₂N* + C₂H₇N)", "molecules_in_the_cell": 3, "molecules_per_nm2": 2.1, "height_Å": 3.8, "bonds_to_the_face": {"Si–O": {"for_each_molecule": 1.0, "mean_Å": 1.68}}, "share_of_the_face_hidden_from_above": 0.74, "widest_opening_from_above_Å": 4.0, "widest_opening_with_one_missing_Å": 6.1, "face's_protons_left_in_the_cell": {"O–H": 3}, "energy_of_adding_the_first_eV": {"r²SCAN+rVV10": -1.47, "rev-vdW-DF2": -1.4, "optB88-vdW": -1.56, "HSE06-D3(BJ)": -1.49, "ωB97M-V": -1.41, "spread": "0.16 eV (11%)"}, "loss_by_heat": {"equation": "C₄H₁₂NOSi* + H* → C₄H₁₃NOSi", "doubts": ["Some of these results are doubtful; see the notes after them."], "top_eV": {"r²SCAN+rVV10": 2.06, "rev-vdW-DF2": 1.89, "optB88-vdW": 1.96, "HSE06-D3(BJ)": 2.03, "ωB97M-V": 2.03, "spread": "0.17 eV (8%)"}, "reaction_energy_with_the_by_product_in_the_gas_eV": {"r²SCAN+rVV10": 2.52, "rev-vdW-DF2": 2.26, "HSE06-D3(BJ)": 2.54, "ωB97M-V": 2.56}, "vibrations": "calculated", "log10_rate_per_molecule_per_second": {"r²SCAN+rVV10": [-11.2, -6.6, -3.4], "rev-vdW-DF2": [-9.2, -4.9, -2.0], "optB88-vdW": [-10.5, -5.7, -2.6], "HSE06-D3(BJ)": [-10.9, -6.3, -3.2], "ωB97M-V": [-10.9, -6.3, -3.2], "spread": [2.0, 1.7, 1.4]}, "notes_on_the_results": {"doubts": ["Another proposed path, which might be lower, came to nothing in DFT.", "A path with a saddle 0.22 eV lower was passed over, for its poorer product or its other stages.", "The layer is crowded, in that its weakest molecule gains 0.5 eV less than a lone one in r²SCAN+rVV10. Any one molecule's loss can relieve that, so a fast loss may only thin the layer."]}}, "loss_by_H₂O": {"equation": "C₄H₁₂NSi* + H₂O → C₄H₁₃NOSi + H*", "doubts": ["Some of these results are doubtful; see the notes after them."], "top_eV": {"r²SCAN+rVV10": 0.93, "rev-vdW-DF2": 0.92, "optB88-vdW": 0.92, "HSE06-D3(BJ)": 1.05, "ωB97M-V": 1.04, "spread": "0.13 eV (14%)"}, "reaction_energy_with_the_by_product_in_the_gas_eV": {"r²SCAN+rVV10": 0.35, "rev-vdW-DF2": 0.25, "optB88-vdW": 0.52, "HSE06-D3(BJ)": 0.47, "ωB97M-V": 0.52, "spread": "0.27 eV (77%)"}, "vibrations": "calculated", "log10_rate_per_molecule_per_second": {"r²SCAN+rVV10": [-10.5, -8.3, -6.8], "rev-vdW-DF2": [-10.3, -8.2, -6.7], "optB88-vdW": [-10.3, -8.2, -6.7], "HSE06-D3(BJ)": [-11.8, -9.4, -7.7], "ωB97M-V": [-11.7, -9.3, -7.7], "spread": [1.5, 1.2, 1.0]}, "notes_on_the_results": {"doubts": ["The layer is crowded, in that its weakest molecule gains 0.5 eV less than a lone one in r²SCAN+rVV10. Any one molecule's loss can relieve that, so a fast loss may only thin the layer."]}}}}, "precursor_on_a_full_layer": {"W(110)": {"note": "These take the layer as given, though r²SCAN+rVV10 doesn't show it to stay at 150 or 250 or 350 °C.", "cell": "1.48 nm², with 138 atoms in the slab and its layer, 2×2 k-points and a cutoff of 510 eV", "not_searched": ["The clean face's reaction Hf(MeCp)₂Me₂ → Hf(MeCp)₂Me* + Me* wasn't searched here."], "whole_molecule": {"shortest_distances_Å": {"its H to an inhibitor's H": 2.16}, "height_of_its_Hf_above_the_undisturbed_layer's_highest_heavy_atom_Å": 3.4, "bader_charge_of_the_bound_molecule_e": -0.02, "binding_energy_eV": {"r²SCAN+rVV10": -0.7, "rev-vdW-DF2": -0.58, "optB88-vdW": -0.84, "spread": "0.26 eV (37%)"}, "vibrations": "estimated", "desorption": {"log10_prefactor_per_second_at_250_C": 18.4, "log10_rate_constant_per_second": {"r²SCAN+rVV10": [11.4, 12.7, "at once"], "rev-vdW-DF2": [12.8, "at once", "at once"], "optB88-vdW": [9.7, 11.4, 12.5], "spread": [3.1, null, null]}}}, "fastest_reaction_by_r²SCAN+rVV10_at_250_C": {"equation": "Hf(MeCp)₂Me₂ → C₁₄H₁₉Hf* + H*, by C–H scission", "doubts": ["Some of these results are doubtful; see the notes after them."], "sort": "scission of one of its C–H bonds", "lengths_at_its_top_Å": {"C–H, parting": 1.46}, "barrier_eV": {"r²SCAN+rVV10": 1.59, "rev-vdW-DF2": 1.67, "optB88-vdW": 1.71, "spread": "0.12 eV (8%)"}, "reaction_energy_eV": {"r²SCAN+rVV10": -0.03, "rev-vdW-DF2": 0.35, "optB88-vdW": 0.17, "spread": "0.38 eV"}, "vibrations": "estimated", "log10_prefactor_per_second_at_250_C": 12.2, "notes_on_the_results": {"doubts": ["By r²SCAN+rVV10 at 250 °C its H could return within a second, so its rate holds only if that H is carried off.", "The search moved inhibitors by up to 2.6 Å across the face, and the energies include that. No barrier to those moves was calculated, so the layer may block more than this shows."]}}, "log10_rate_of_the_fastest_reaction_per_site_per_second": {"r²SCAN+rVV10": [-11.1, -9.4, -8.2], "rev-vdW-DF2": [-13.4, -11.3, -9.8], "optB88-vdW": [-10.8, -9.2, -8.1], "spread": [2.6, 2.1, 1.7]}}, "SiO₂": {"cell": "1.45 nm², with 152 atoms in the slab and its layer, 1×1 k-points and a cutoff of 540 eV", "not_searched": ["The clean face's reaction O–H* + Hf(MeCp)₂Me₂ → O–Hf(MeCp)Me₂* + MeCpH wasn't searched here."], "whole_molecule": {"shortest_distances_Å": {"its C to an inhibitor's H": 2.47}, "height_of_its_Hf_above_the_undisturbed_layer's_highest_heavy_atom_Å": 1.7, "bader_charge_of_the_bound_molecule_e": 0.0, "binding_energy_eV": {"r²SCAN+rVV10": -0.88, "rev-vdW-DF2": -0.82, "optB88-vdW": -1.21, "HSE06-D3(BJ)": -0.97, "ωB97M-V": -1.01, "spread": "0.39 eV (44%)"}, "vibrations": "estimated", "desorption": {"log10_prefactor_per_second_at_250_C": 18.4, "log10_rate_constant_per_second": {"r²SCAN+rVV10": [9.2, 11.0, 12.2], "rev-vdW-DF2": [9.9, 11.5, 12.6], "optB88-vdW": [5.2, 7.8, 9.4], "HSE06-D3(BJ)": [8.2, 10.2, 11.5], "ωB97M-V": [7.7, 9.7, 11.1], "spread": [4.7, 3.7, 3.2]}}}, "fastest_reaction_by_r²SCAN+rVV10_at_250_C": {"equation": "O–H* + Hf(MeCp)₂Me₂ → O–Hf(MeCp)₂Me* + CH₄", "sort": "exchange of its Me with the face's O–H", "lengths_at_its_top_Å": {"O–H, parting": 1.13, "Hf–C, parting": 2.48, "H–C, forming": 1.44, "Hf–O, forming": 2.62}, "barrier_eV": {"r²SCAN+rVV10": 1.52, "rev-vdW-DF2": 1.71, "optB88-vdW": 1.69, "HSE06-D3(BJ)": 1.77, "ωB97M-V": 1.5, "spread": "0.27 eV (18%)"}, "desorption_barrier_of_the_by_product_eV": "The products lie under 0.1 eV higher apart than where the path ended, which may be a strained state.", "vibrations": "calculated and estimated", "log10_prefactor_per_second_at_250_C": 11.5}, "log10_rate_of_the_fastest_reaction_per_site_per_second": {"r²SCAN+rVV10": [-11.6, -10.0, -8.9], "rev-vdW-DF2": [-14.5, -12.3, -10.8], "optB88-vdW": [-9.6, -8.3, -7.5], "HSE06-D3(BJ)": [-13.5, -11.5, -10.2], "ωB97M-V": [-9.8, -8.5, -7.6], "spread": [4.9, 4.0, 3.3]}}}, "precursor_on_a_layer_with_one_molecule_missing": {"W(110)": {"note": "These take the layer as given, though r²SCAN+rVV10 doesn't show it to stay at 150 or 250 or 350 °C.", "cell": "1.48 nm², with 111 atoms in the slab and its layer, 2×2 k-points and a cutoff of 510 eV", "doubts": ["Some of these results are doubtful; see the notes after them."], "not_searched": ["No further reaction was searched, since in the learned potential the precursor reacts freely with the face itself."], "whole_molecule": {"shortest_distances_Å": {"its Hf to the face's W": 2.83, "its C to the face's W": 2.16}, "height_of_its_Hf_above_the_undisturbed_layer's_highest_heavy_atom_Å": -1.0, "bader_charge_of_the_bound_molecule_e": -1.44, "binding_energy_eV": {"r²SCAN+rVV10": -1.94, "rev-vdW-DF2": -1.51, "optB88-vdW": -1.35, "spread": "0.59 eV (30%)"}, "vibrations": "estimated", "desorption": {"log10_prefactor_per_second_at_250_C": 19.1, "log10_rate_constant_per_second": {"r²SCAN+rVV10": [-4.9, -0.3, 2.8], "rev-vdW-DF2": [0.2, 3.9, 6.3], "optB88-vdW": [2.1, 5.4, 7.6], "spread": [7.0, 5.7, 4.8]}}}, "fastest_reaction_by_r²SCAN+rVV10_at_250_C": {"equation": "Hf(MeCp)₂Me₂ → C₁₄H₁₉Hf* + H*, by C–H scission", "sort": "scission of one of its C–H bonds", "lengths_at_its_top_Å": {"C–H, parting": 1.52}, "barrier_eV": {"r²SCAN+rVV10": 0.23, "rev-vdW-DF2": 0.24, "optB88-vdW": 0.27, "spread": "0.04 eV (17%)"}, "reaction_energy_eV": {"r²SCAN+rVV10": -2.81, "rev-vdW-DF2": -2.26, "optB88-vdW": -2.06, "spread": "0.75 eV (27%)"}, "vibrations": "estimated", "log10_prefactor_per_second_at_250_C": 12.5, "notes_on_the_results": {"doubts": ["Its own way in had a hump, which isn't counted, since in the learned potential another pose gets to the face more easily. No path between the two was searched."]}}, "log10_rate_of_the_fastest_reaction_per_site_per_second": {"r²SCAN+rVV10": [4.1, 4.1, 4.0], "rev-vdW-DF2": [4.1, 4.1, 4.0], "optB88-vdW": [4.1, 4.1, 4.0], "spread": [0.0, 0.0, 0.0]}, "notes_on_the_results": {"doubts": ["The search moved inhibitors by up to 2.5 Å across the face, and the energies include that. No barrier to those moves was calculated, so the layer may block more than this shows."]}}, "SiO₂": {"cell": "1.45 nm², with 135 atoms in the slab and its layer, 1×1 k-points and a cutoff of 540 eV", "not_searched": ["The clean face's reaction O–H* + Hf(MeCp)₂Me₂ → O–Hf(MeCp)Me₂* + MeCpH wasn't searched here."], "whole_molecule": {"shortest_distances_Å": {"its H to the face's O": 2.4}, "height_of_its_Hf_above_the_undisturbed_layer's_highest_heavy_atom_Å": 0.4, "bader_charge_of_the_bound_molecule_e": 0.0, "binding_energy_eV": {"r²SCAN+rVV10": -0.87, "rev-vdW-DF2": -0.8, "optB88-vdW": -1.23, "HSE06-D3(BJ)": -1.02, "ωB97M-V": -1.05, "spread": "0.43 eV (49%)"}, "vibrations": "estimated", "desorption": {"log10_prefactor_per_second_at_250_C": 18.4, "log10_rate_constant_per_second": {"r²SCAN+rVV10": [9.3, 11.0, 12.2], "rev-vdW-DF2": [10.2, 11.8, 12.8], "optB88-vdW": [5.0, 7.6, 9.3], "HSE06-D3(BJ)": [7.5, 9.6, 11.0], "ωB97M-V": [7.2, 9.4, 10.8], "spread": [5.2, 4.2, 3.5]}}}, "fastest_reaction_by_r²SCAN+rVV10_at_250_C": {"equation": "O–H* + Hf(MeCp)₂Me₂ → O–Hf(MeCp)₂Me* + CH₄", "sort": "exchange of its Me with the face's O–H", "lengths_at_its_top_Å": {"O–H, parting": 1.1, "Hf–C, parting": 2.45, "H–C, forming": 1.5, "Hf–O, forming": 2.58}, "barrier_eV": {"r²SCAN+rVV10": 0.85, "rev-vdW-DF2": 0.9, "optB88-vdW": 0.9, "HSE06-D3(BJ)": 0.92, "ωB97M-V": 0.92, "spread": "0.07 eV (8%)"}, "reaction_energy_with_the_by_product_in_the_gas_eV": {"r²SCAN+rVV10": -2.08, "rev-vdW-DF2": -1.95, "optB88-vdW": -2.37, "HSE06-D3(BJ)": -2.2, "ωB97M-V": -2.28, "spread": "0.42 eV (20%)"}, "desorption_barrier_of_the_by_product_eV": "The products lie under 0.1 eV higher apart than where the path ended, which may be a strained state.", "vibrations": "calculated and estimated", "log10_prefactor_per_second_at_250_C": 11.9, "notes_on_the_results": {"doubts": ["The search met a form of the layer that lies 0.30 eV below the one that it was given, and its energies count from that."]}}, "log10_rate_of_the_fastest_reaction_per_site_per_second": {"r²SCAN+rVV10": [-3.0, -3.0, -2.9], "rev-vdW-DF2": [-4.5, -4.1, -3.9], "optB88-vdW": [0.6, 0.0, -0.4], "HSE06-D3(BJ)": [-2.1, -2.2, -2.2], "ωB97M-V": [-1.8, -2.0, -2.1], "spread": [5.1, 4.1, 3.5]}, "notes_on_the_results": {"doubts": ["The search met a form of the layer that lies 0.30 eV below the one that it was given, and its energies count from that."]}}}, "comparison": {"about": "These are calculated steps on ideal slabs, and no forecast of whether or where a film grows, even where the methods agree. A rule that we built on such steps called 22 of 50 published cases of selective deposition rightly (44%), where always saying “no selectivity” gets 25. What follows comes from the same states as the rates above. The precursor's uptake is how often an empty site gains it for at least a second. Where the bound molecule stays that long, every collision is assumed to count, less any that a calculated saddle before that state turns back. Otherwise it's the collisions times the chance of its likeliest reaction that leaves its central atom there. It has a range where a product can fall back or carry that atom off, or where the whole molecule, if it ignored its neighbours, would fill most sites but leaves within a second, as the further step that uses that state up takes a second or no time. Where r²SCAN+rVV10 has a by-product leave within that second, its calculated exit is the further step, and gives no range. By our own criterion the inhibitor stays where a lone molecule takes the layer's form within 100 s at 100 Pa, and then can't return to the gas within a second. A form that loses an H to a metal, or an acidic one to a bare metallic nitride's N or a metal's adsorbed O (whose hop to the metal is assumed), stays instead unless it's over 0.2 eV uphill in free energy, with that H adsorbed or gone as H₂ at 0.1 Pa, and always where we lack the H's energy. The layer is then taken to be complete, unless heat removes one of its molecules, or takes one over the top of a scission on a metal (other than a β hydrogen's), within a second, which may only thin it, and the precursor then has no rate. Nor has it where a form that wouldn't last crosses such a top, or loses one of two fragments other than H, sooner than it returns to the gas. Otherwise, where no form stays the surface is taken to be clean, though a few molecules may still break there, and where only another form does, whose layer wasn't calculated, the precursor has no rate. A layer is full by our own cut-off on what a further molecule gains, and a missing molecule's site is as it was before the inhibitor came. Further bonds, cross-links and reactions of a molecule's leftover ligands are left out, and only a few sorts of loss were searched. A form that has given off a by-product is assumed not to return, though on a hydroxylated oxide it might, by taking a neighbouring OH's proton.", "the_inhibitor's_fate": {"W(110)": {"note": "These leave out a possible way of decomposing, which wasn't searched.", "r²SCAN+rVV10": ["thins or decomposes", "thins or decomposes", "thins or decomposes"], "rev-vdW-DF2": ["thins or decomposes", "thins or decomposes", "thins or decomposes"], "optB88-vdW": ["thins or decomposes", "thins or decomposes", "thins or decomposes"]}, "SiO₂": {"r²SCAN+rVV10": ["stays", "stays", "stays"], "rev-vdW-DF2": ["stays", "stays", "stays"], "optB88-vdW": ["stays", "stays", "stays"], "HSE06-D3(BJ)": ["stays", "stays", "stays"], "ωB97M-V": ["stays", "stays", "stays"]}}, "log10_of_the_precursor's_uptake_on_W(110)_over_that_on_SiO₂": {"without the inhibitor": {"r²SCAN+rVV10": [0.7, 1.7, 2.4], "rev-vdW-DF2": [1.4, 2.3, 2.9], "optB88-vdW": [0.0, 0.1, 0.4], "spread": [1.4, 2.2, 2.5]}}, "at_250_C": {"the inhibitor": "By r²SCAN+rVV10, on W(110) the inhibitor thins or decomposes, and on SiO₂ it stays. On W(110) heat breaks up a better-held molecule of the layer in very roughly 10^-6 s (C₄H₁₂NSi* → CH₃* + C₃H₉NSi*, +0.5 eV), though its fragments may rejoin. What that leaves can differ from the calculated gap. On W(110) H₂O removes a better-held molecule of the layer in about 10^1 s (C₄H₁₂NSi* + H₂O → C₄H₁₃NOSi + H*, +0.5 eV), which may only thin it, as it's crowded. What that leaves can differ from the calculated gap. On SiO₂ one more molecule would still lower the free energy, by up to 0.5 eV, so a real layer may be denser, and may block better. On SiO₂ each of its molecules keeps a reactive group on its Si, whose further reactions are left out.", "without the inhibitor": "By r²SCAN+rVV10, on W(110) the precursor binds by 2.8 eV and stays, and is assumed to be taken up at every collision, which is an upper limit, as any barrier on its way in is left out. On W(110) its bound state already has a bond far longer than in the gas, and so is partly reacted. On SiO₂ the precursor is taken up by reacting (O–H* + Hf(MeCp)₂Me₂ → O–Hf(MeCp)₂Me* + CH₄), at about 10^2 s⁻¹. Its calculated uptake is at least tenfold faster on W(110) by r²SCAN+rVV10 and rev-vdW-DF2, but within tenfold on the two by optB88-vdW. It's over 1 s⁻¹ on both by all 3 methods."}}, "run_times": {"about": "Measured hours of all the calculations that this pair draws on, most of which other records share. A card is a GPU.", "programs": ["dft", "dft", "PET-MAD-S 1.6.0", "dft-python", "simple-dftd3 1.7"], "r²SCAN+rVV10": {"core_hours": 2015.73, "card_hours": 1.55}, "rev-vdW-DF2": {"core_hours": 172.77}, "optB88-vdW": {"core_hours": 182.92}, "HSE06-D3(BJ)": {"core_hours": 49.68, "card_hours": 0.12}, "ωB97M-V": {"core_hours": 160.03, "card_hours": 0.23}, "searches, and other runs": {"core_hours": 756.8, "card_hours": 0.23}}}